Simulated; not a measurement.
{"formula": "Li2CaMg2Si2", "space_group": "R-3m", "property": "spin–orbit splittings at the band edges", "method": {"name": "r²SCAN with spin–orbit coupling", "program": "dft", "known_error": "In our tests on 11 semiconductors with no atom heavier than tellurium, r²SCAN's split-off energies were typically 5% under the measured ones (in Carrier and Wei, arXiv:cond-mat/0403409), while its gaps are usually too narrow, and its spin splittings have had only one test against measurement (Sakano et al., arXiv:1205.3005)."}, "notes": ["The bands, and so the gap, were made self-consistent with spin–orbit coupling, with no atom moved."], "caution": "The crystal's structure or ground state is in some doubt; see the notes after the results.", "values": {"r²SCAN_gap_without_the_coupling_eV": 0.05, "r²SCAN_gap_with_the_coupling_eV": 0.0}, "structure": {"cell": {"a": 4.471, "c": 23.99}, "sites": [["Li", "6c", 0, 0, 0.4155], ["Ca", "3a", 0, 0, 0], ["Mg", "6c", 0, 0, 0.1333], ["Si", "6c", 0, 0, 0.249]], "relaxed_in": "r²SCAN", "starting_structure": "a calculated one, made by putting other elements into a structure from the Materials Project or the Crystallography Open Database and relaxing it with the learned potential PET-OMat"}, "ground_state": {"method": "r²SCAN", "program": "dft", "energy_above_hull_meV_per_atom": 15, "magnetic_order": "none"}, "notes_on_the_results": {"notes": ["With the coupling any gap is under 0.05 eV in this functional, so there are no band edges to tell of.", "HSE06 with the coupling keeps a gap, of 0.14 eV.", "The remaining notes are on the crystal's structure and ground state.", "In r²SCAN, a gap as narrow as this crystal's is often half the real one, or less."]}, "run_times": {"this_property": ["r²SCAN+SOC single point with band energies (7 atoms, 242 k-points, with a search for the band edges over many further k-points): 14 s on 16 vCPUs (Intel Xeon)."]}}